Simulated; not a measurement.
{"formula": "MgCd2ZnO4", "space_group": "Imma", "property": "point defect", "of": {"defect": "Cd on Zn's site"}, "method": {"name": "HSE06 supercell at one k-point, with the atoms held where r²SCAN left them after a search in PBEsol, and corrected for its size", "program": "VASP 6.6.1, with our DFT code for the band gap and the permittivities, and pydefect 0.10.1 for the correction", "known_error": "This sort of defect wasn't checked systematically, but donors' levels deeper than 0.1 eV were 0.3 eV from measured ones on average, and anion vacancies' 0.5 eV."}, "notes": ["Charges from +2 to −2 were calculated, in a supercell of 96 atoms whose images lie 11.0 Å apart. There, at one mean-value k-point, away from Γ, VASP relaxed 15 defect structures with PBEsol, and then, with r²SCAN, the best at each charge that the defect held. A relaxation stops, often at its first step in the second functional, once it is predicted to gain under 4 meV more in the first or 8 meV in the second, and that gain is counted. One that runs out of steps may have up to 50 meV left. The size correction (after Kumagai and Oba) uses a static permittivity of 17.7 to 18.5 by axis.", "VASP then ran HSE06 on one of the defect's structures and on the perfect cell, with the atoms held. Those are the states that were stable in r²SCAN or might become so, and the hybrid hasn't tested any other charge. The valence-band top is the perfect cell's highest level, moved by r²SCAN's step from its k-point to the true top, and the gap of 1.9 eV is HSE06's by our DFT code.", "An electron that might trap itself beside it wasn't sought. Only the nearest neighbours are listed, so longer bonds may be left out.", "The remaining notes are on the crystal's structure and ground state.", "The gap of an oxide of Zn, Cd, In or tetravalent Sn in r²SCAN is often half the real one."], "values": {"host_band_gap_eV": 1.92, "stable_charges": [0], "transition_levels": []}, "structure": {"cell": {"a": 6.327, "b": 6.345, "c": 8.975}, "sites": [["Mg", "4c", 0.25, 0.25, 0.25], ["Cd", "4a", 0, 0, 0], ["Cd", "4d", 0.25, 0.25, 0.75], ["Zn", "4b", 0, 0, 0.5], ["O", "8h", 0, 0.0206, 0.2577], ["O", "8i", 0.2314, 0.25, 0.4894]], "relaxed_in": "r²SCAN", "starting_structure": "a calculated one from the Alexandria database"}, "ground_state": {"method": "r²SCAN", "program": "our DFT code", "energy_above_hull_meV_per_atom": 77, "magnetic_order": "none"}, "notes_on_the_results": {"notes": ["The defect is neutral at every Fermi level, with no level found in the gap. No positive state was found to be stable in the gap. No negative state was found to be stable in the gap.", "Counting from the valence-band top, the study from r²SCAN's energies, in the same gap, has no level in the gap.", "At a charge of 0, it has 6 O at 2.28 Å, where Zn had 6 O at 2.17 Å."]}, "run_times": {"this_property": ["Our DFT code, r²SCAN single point (16 atoms, 4×4×4 k-mesh): 14 s on 4 vCPUs (Intel Xeon Platinum 8488C).", "Our DFT code, HSE06 single point with band energies, 2 runs (16 atoms, 75 k-points): 45 s (bands at 3 k-points) and 59 s (bands at 1 k-point) on 16 vCPUs (AMD EPYC).", "Our DFT code, r²SCAN single point with band energies (16 atoms, 5×5×5 k-mesh, bands at 4 k-points): 6 s on 16 vCPUs (AMD EPYC).", "Our DFT code, r²SCAN DFPT Γ-point phonons, permittivity and Born charges with their ground state (16 atoms, 5×5×5 k-mesh, 7×7×7 k-mesh for the density and further k-points of its own for the field's response): 96 s on 16 vCPUs (AMD EPYC).", "pydefect, finite-size charge corrections, 14 runs: 2 s each on 4 vCPUs, summing to 28 s.", "Its runs, timed or not, include those on the perfect crystal, and the semilocal search for the defect's structures."]}}